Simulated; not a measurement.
{"formula": "Sr2MgNi3Sn4", "space_group": "P-4m2", "property": "orbital make-up of the electronic states", "method": {"name": "r²SCAN, with Löwdin's projections of the states", "program": "our DFT code", "known_error": "In our tests on 61 crystals, our DFT code and VASP agreed within 0.05 eV on a centre and 1 point on a share nine times in ten, but another choice of orbitals often changes a share by 10 to 60% of itself, and typically moves a centre by 0.1 eV, or by 0.3 for an early metal's d and 0.7 for a metal's p."}, "notes": ["Our DFT code projects the states on free atoms' orbitals, made orthogonal by Löwdin's method, and our own script averages over energy, so counts and shares are approximate.", "A shell's centre is the mean energy of the middle 80% of its filled states, over all its element's atoms, and its marks are the means around their 10% and 90% points. Its count includes its share of the bonds, so a formally empty shell has one too.", "Energies are from the Fermi level, and states are counted down to −12 eV, or −17 for Sn 5s and Sn 5p. A shell may have gaps between its marks, so its centre is a mean and needn't be a level. Weight in a distant band can pull a mark far out, and the centre too.", "Densities of states are of both spins, and are converged to about 5%, except beside narrow peaks and in dips. Those at the Fermi level are averaged over about 0.1 eV, so beside a steep edge they take in its tail.", "The rest of the states lies in shells that aren't named, such as most elements' outer s, or in no orbital, as between the atoms. Most metals' empty p shells aren't projected on, so their neighbours' counts and shares take in part of that weight.", "The empty d shell of Sr is projected on for the shares, and not for the counts.", "The d shell of Sr is wide enough to take in part of the neighbours' states, so its weight at the Fermi level can be too high.", "These states are calculated without spin–orbit coupling, which would split Sn 5p."], "structure": {"cell": {"a": 4.517, "c": 10.831}, "sites": [["Sr", "2g", 0, 0.5, 0.2547], ["Mg", "1a", 0, 0, 0], ["Ni", "1b", 0.5, 0.5, 0], ["Ni", "2g", 0, 0.5, 0.6174], ["Sn", "1c", 0.5, 0.5, 0.5], ["Sn", "1d", 0, 0, 0.5], ["Sn", "2g", 0, 0.5, 0.854]], "relaxed_in": "r²SCAN", "starting_structure": "a calculated one from the Alexandria database"}, "values": {"filled_shells": {"Ni 3d": {"electrons_per_atom": 9.0, "centre_eV": -1.56, "lower_mark_eV": -2.6, "upper_mark_eV": -0.7}, "Sn 5s": {"electrons_per_atom": 1.6, "centre_eV": -7.45, "lower_mark_eV": -9.3, "upper_mark_eV": -3.5}, "Sn 5p": {"electrons_per_atom": 3.4, "centre_eV": -2.46, "lower_mark_eV": -5.2, "upper_mark_eV": -0.5}}, "states_at_the_fermi_level_per_eV_per_atom": 0.51, "mean_states_per_eV_per_atom_in_ranges_from_the_fermi_level": {"−1.5 to 0 eV": 1.17, "−0.3 to 0 eV": 0.59, "0 to 0.3 eV": 0.46, "0 to 1.5 eV": 0.38}, "shares_at_the_fermi_level_percent": {"Sn 5p": 38, "Ni 3d": 36, "Sr 4d": 16, "Sn 5s": 3, "the rest": 7}, "states_at_the_fermi_level_per_eV_per_atom_of_its_element": {"Sr 4d": 0.41, "Ni 3d": 0.61, "Sn 5s": 0.034, "Sn 5p": 0.48}}, "ground_state": {"method": "r²SCAN", "program": "our DFT code", "energy_above_hull_meV_per_atom": 75, "magnetic_order": "none"}, "notes_on_the_results": {"notes": ["Within 1.5 eV of the Fermi level the density of states, per eV and atom and averaged over about 0.1 eV, is highest (2.63) at the lower end of that range. Within 1.5 eV of the Fermi level it is lowest (0.24) at the upper end of that range."]}, "run_times": {"this_property": ["Our DFT code, r²SCAN single point with density of states, 2 runs (10 atoms, 256 k-points, 1,350-point k-mesh for the density of states): 45 to 49 s each on 16 vCPUs (Intel Xeon).", "Of these, the runs added for the analysis of the shells (methods run: r²SCAN) used 13 vCPU-minutes.", "Of these, the runs added for the analysis of the Fermi level (methods run: r²SCAN) used 12 vCPU-minutes.", "A calculation may also rest on runs that weren't added for it."]}}